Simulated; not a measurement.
{"material": "amorphous Si₀.₇Sr₀.₃O₁.₂₄N₀.₃₁ on GaN", "family": "amorphous insulators on GaN and silicon carbide", "design": {"channel": "GaN", "host": "Si", "guest": "Sr", "share": 0.3, "nitrogen": 0.2}, "what": "one periodic stack of amorphous Si₀.₇Sr₀.₃O₁.₂₄N₀.₃₁ and GaN(0001), with two interfaces", "formula": "Ga120Sr14H18N136O65Si33", "method": "Quenched from the melt with the learned potential PET-MAD, and partly relaxed in r²SCAN with the channel's inner planes held. The barriers use this stack's line-up, HSE06 edges for the channel, and dielectric-dependent PBE0 edges for the vibrating glass. The channel is two mirrored halves, whose backs are capped with hydrogen and face each other across a gap.", "check_against_measurements": {"summary": "Barriers for holes were compared with 18 photoemission values from three groups, mostly of simple oxides on GaN. A change of insulator within one group's values was 0.63 eV off, against 1.03 eV for predicting no change, but among the metal oxides alone it was hardly better than predicting no change. Barriers for electrons failed the same check (1.6 eV off, no better than no change), and oxynitrides, the interface's own dipole and the other properties are unchecked.", "properties": {"barrier for holes": {"bar": "missed, with an error in a change of 0.63 eV, where 0.5 was allowed and predicting no change gives 1.03", "least_change_taken_as_resolved": "0.65 eV"}}, "failed": {"barrier for electrons": "an error in a change of 1.63 eV, against a bar of 0.50 and 1.60 for predicting no change"}}, "known_limit": "Against 12 measured cases on GaN and SiC, ten of this method's conduction edges were within about 0.8 eV, as often high as low. MgO's was about 3 eV too low, and that of an oxide of Al and Ti 1.5 eV too high. So a change in the barrier for electrons between insulators was no better than predicting none.", "caveats": ["By our own rule, a cell is partly crystallised if its cations' strongest Bragg peak is over half a perfect crystal's. Glassy ones have 0.15 to 0.4 of it, and some lie between.", "The hybrid's gaps of these glasses can miss those of real films by about 2 eV either way. Silica's is 9.9 eV against a measured 8.9 (Afanas'ev and Stesmans, 2000), and MgO's barriers on GaN are 2.3 eV for holes and 0.1 for electrons, against a measured 1.2 and 2.8 (Supardan and colleagues, 2019)."], "against_photoemission": "This very pair wasn't compared. In the check's SiO₂ on GaN, the barrier for holes is within 0.1 eV of the median of 2 series of measurements (whose values span 1.2 eV). Nitrogen moves the valence edge, and this design may miss by another amount.", "quench_ps": 13.8, "partly_crystallised": false, "strongest_bragg_peak_of_the_cations": 0.16, "barriers_ev": {"electrons": 1.948, "holes": 1.427}, "r2scan_gap_at_one_k_point_ev": 1.665, "largest_force_left_ev_angstrom": 0.076, "structure_from_learned_potential": {"lattice_angstrom": [[9.567, 5.524, 0.0], [-9.567, 5.524, 0.0], [0.0, 0.0, 48.036]], "sites_fractional": [["Ga", 0.992, 0.48, 0.5858], ["Ga", 0.1679, 0.8326, 0.5841], ["Ga", 0.0078, 0.0066, 0.5827], ["Ga", 0.1768, 0.3399, 0.5816], ["Ga", 0.3363, 0.6669, 0.5804], ["Ga", 0.3469, 0.1756, 0.5848], ["Ga", 0.5106, 0.5039, 0.5822], ["Ga", 0.6737, 0.8384, 0.5839], ["Ga", 0.5024, 0.9986, 0.5841], ["Ga", 0.6993, 0.3383, 0.5913], ["Ga", 0.8401, 0.6721, 0.5823], ["Ga", 0.8465, 0.1897, 0.5859], ["N", 0.1638, 0.6605, 0.5729], ["N", 0.336, 0.001, 0.5722], ["N", 0.1773, 0.1716, 0.5713], ["N", 0.3433, 0.5055, 0.5691], ["N", 0.5037, 0.8341, 0.5701], ["N", 0.5129, 0.3372, 0.5713], ["N", 0.6743, 0.6741, 0.5703], ["N", 0.8397, 0.011, 0.573], ["N", 0.666, 0.1637, 0.5719], ["N", 0.8398, 0.5068, 0.5711], ["N", 0.006, 0.8393, 0.5694], ["N", 0.015, 0.3349, 0.5675], ["Ga", 0.1642, 0.6645, 0.5306], ["Ga", 0.3339, 0.0007, 0.5307], ["Ga", 0.1688, 0.1676, 0.5301], ["Ga", 0.3345, 0.5, 0.529], ["Ga", 0.5011, 0.8343, 0.5295], ["Ga", 0.5029, 0.3334, 0.5312], ["Ga", 0.6676, 0.6675, 0.5297], ["Ga", 0.8343, 0.0028, 0.5309], ["Ga", 0.6666, 0.1678, 0.5312], ["Ga", 0.8324, 0.499, 0.5308], ["Ga", 0.0004, 0.8337, 0.5295], ["Ga", 0.001, 0.3334, 0.5287], ["N", 0.0, 0.5, 0.5167], ["N", 0.1667, 0.8333, 0.5167], ["N", 0.0, 0.0, 0.5167], ["N", 0.1667, 0.3333, 0.5167], ["N", 0.3333, 0.6667, 0.5167], ["N", 0.3333, 0.1667, 0.5167], ["N", 0.5, 0.5, 0.5167], ["N", 0.6667, 0.8333, 0.5167], ["N", 0.5, 0.0, 0.5167], ["N", 0.6667, 0.3333, 0.5167], ["N", 0.8333, 0.6667, 0.5167], ["N", 0.8333, 0.1667, 0.5167], ["Ga", 0.0, 0.5, 0.476], ["Ga", 0.1667, 0.8333, 0.476], ["Ga", 0.0, 0.0, 0.476], ["Ga", 0.1667, 0.3333, 0.476], ["Ga", 0.3333, 0.6667, 0.476], ["Ga", 0.3333, 0.1667, 0.476], ["Ga", 0.5, 0.5, 0.476], ["Ga", 0.6667, 0.8333, 0.476], ["Ga", 0.5, 0.0, 0.476], ["Ga", 0.6667, 0.3333, 0.476], ["Ga", 0.8333, 0.6667, 0.476], ["Ga", 0.8333, 0.1667, 0.476], ["N", 0.1667, 0.6667, 0.4626], ["N", 0.3333, 1.0, 0.4626], ["N", 0.1667, 0.1667, 0.4626], ["N", 0.3333, 0.5, 0.4626], ["N", 0.5, 0.8333, 0.4626], ["N", 0.5, 0.3333, 0.4626], ["N", 0.6667, 0.6667, 0.4626], ["N", 0.8333, 1.0, 0.4626], ["N", 0.6667, 0.1667, 0.4626], ["N", 0.8333, 0.5, 0.4626], ["N", 0.0, 0.8333, 0.4626], ["N", 1.0, 0.3333, 0.4626], ["Ga", 0.1667, 0.6667, 0.4219], ["Ga", 0.3333, 1.0, 0.4219], ["Ga", 0.1667, 0.1667, 0.4219], ["Ga", 0.3333, 0.5, 0.4219], ["Ga", 0.5, 0.8333, 0.4219], ["Ga", 0.5, 0.3333, 0.4219], ["Ga", 0.6667, 0.6667, 0.4219], ["Ga", 0.8333, 1.0, 0.4219], ["Ga", 0.6667, 0.1667, 0.4219], ["Ga", 0.8333, 0.5, 0.4219], ["Ga", 0.0, 0.8333, 0.4219], ["Ga", 1.0, 0.3333, 0.4219], ["N", 0.0, 0.5, 0.4086], ["N", 0.1667, 0.8333, 0.4086], ["N", 0.0, 0.0, 0.4086], ["N", 0.1667, 0.3333, 0.4086], ["N", 0.3333, 0.6667, 0.4086], ["N", 0.3333, 0.1667, 0.4086], ["N", 0.5, 0.5, 0.4086], ["N", 0.6667, 0.8333, 0.4086], ["N", 0.5, 0.0, 0.4086], ["N", 0.6667, 0.3333, 0.4086], ["N", 0.8333, 0.6667, 0.4086], ["N", 0.8333, 0.1667, 0.4086], ["Ga", 0.0, 0.5, 0.3678], ["Ga", 0.1667, 0.8333, 0.3678], ["Ga", 0.0, 0.0, 0.3678], ["Ga", 0.1667, 0.3333, 0.3678], ["Ga", 0.3333, 0.6667, 0.3678], ["Ga", 0.3333, 0.1667, 0.3678], ["Ga", 0.5, 0.5, 0.3678], ["Ga", 0.6667, 0.8333, 0.3678], ["Ga", 0.5, 0.0, 0.3678], ["Ga", 0.6667, 0.3333, 0.3678], ["Ga", 0.8333, 0.6667, 0.3678], ["Ga", 0.8333, 0.1667, 0.3678], ["N", 0.1667, 0.6667, 0.3545], ["N", 0.3333, 1.0, 0.3545], ["N", 0.1667, 0.1667, 0.3545], ["N", 0.3333, 0.5, 0.3545], ["N", 0.5, 0.8333, 0.3545], ["N", 0.5, 0.3333, 0.3545], ["N", 0.6667, 0.6667, 0.3545], ["N", 0.8333, 1.0, 0.3545], ["N", 0.6667, 0.1667, 0.3545], ["N", 0.8333, 0.5, 0.3545], ["N", 0.0, 0.8333, 0.3545], ["N", 1.0, 0.3333, 0.3545], ["H", 0.3333, 1.0, 0.3333], ["H", 0.1667, 0.1667, 0.3333], ["H", 0.3333, 0.5, 0.3333], ["H", 0.5, 0.8333, 0.3333], ["H", 0.6667, 0.6667, 0.3333], ["H", 0.6667, 0.1667, 0.3333], ["H", 0.8333, 0.5, 0.3333], ["H", 0.0, 0.8333, 0.3333], ["H", 1.0, 0.3333, 0.3333], ["Ga", 0.9949, 0.5299, 0.9905], ["Ga", 0.1653, 0.8476, 0.9973], ["Ga", 0.9965, 0.0025, 0.0012], ["Ga", 0.1625, 0.3377, 0.0052], ["Ga", 0.3312, 0.6702, 1.0], ["Ga", 0.3376, 0.1743, 0.9968], ["Ga", 0.5018, 0.5033, 0.999], ["Ga", 0.6687, 0.8338, 0.0042], ["Ga", 0.5063, 0.0024, 0.9993], ["Ga", 0.6678, 0.3366, 0.0077], ["Ga", 0.8366, 0.6641, 0.9995], ["Ga", 0.835, 0.1747, 0.9984], ["N", 0.1665, 0.6769, 0.011], ["N", 0.3406, 0.0097, 0.0113], ["N", 0.169, 0.1706, 0.012], ["N", 0.333, 0.5029, 0.0132], ["N", 0.5006, 0.8353, 0.0142], ["N", 0.5001, 0.3382, 0.0137], ["N", 0.669, 0.665, 0.014], ["N", 0.8298, 0.0067, 0.0144], ["N", 0.6665, 0.1683, 0.0139], ["N", 0.834, 0.4976, 0.0155], ["N", 0.9975, 0.8388, 0.0144], ["N", 0.9978, 0.3401, 0.0117], ["Ga", 0.1647, 0.6672, 0.0521], ["Ga", 0.3337, 0.0006, 0.0527], ["Ga", 0.1672, 0.1661, 0.0539], ["Ga", 0.3343, 0.5017, 0.0544], ["Ga", 0.4995, 0.8336, 0.0545], ["Ga", 0.4983, 0.3337, 0.0546], ["Ga", 0.6679, 0.6654, 0.0543], ["Ga", 0.8334, 0.0018, 0.0545], ["Ga", 0.6667, 0.165, 0.0547], ["Ga", 0.8363, 0.5014, 0.055], ["Ga", 0.0, 0.8336, 0.054], ["Ga", 0.9975, 0.3351, 0.0529], ["N", 0.0, 0.5, 0.0674], ["N", 0.1667, 0.8333, 0.0674], ["N", 0.0, 0.0, 0.0674], ["N", 0.1667, 0.3333, 0.0674], ["N", 0.3333, 0.6667, 0.0674], ["N", 0.3333, 0.1667, 0.0674], ["N", 0.5, 0.5, 0.0674], ["N", 0.6667, 0.8333, 0.0674], ["N", 0.5, 0.0, 0.0674], ["N", 0.6667, 0.3333, 0.0674], ["N", 0.8333, 0.6667, 0.0674], ["N", 0.8333, 0.1667, 0.0674], ["Ga", 0.0, 0.5, 0.1081], ["Ga", 0.1667, 0.8333, 0.1081], ["Ga", 0.0, 0.0, 0.1081], ["Ga", 0.1667, 0.3333, 0.1081], ["Ga", 0.3333, 0.6667, 0.1081], ["Ga", 0.3333, 0.1667, 0.1081], ["Ga", 0.5, 0.5, 0.1081], ["Ga", 0.6667, 0.8333, 0.1081], ["Ga", 0.5, 0.0, 0.1081], ["Ga", 0.6667, 0.3333, 0.1081], ["Ga", 0.8333, 0.6667, 0.1081], ["Ga", 0.8333, 0.1667, 0.1081], ["N", 0.1667, 0.6667, 0.1215], ["N", 0.3333, 1.0, 0.1215], ["N", 0.1667, 0.1667, 0.1215], ["N", 0.3333, 0.5, 0.1215], ["N", 0.5, 0.8333, 0.1215], ["N", 0.5, 0.3333, 0.1215], ["N", 0.6667, 0.6667, 0.1215], ["N", 0.8333, 1.0, 0.1215], ["N", 0.6667, 0.1667, 0.1215], ["N", 0.8333, 0.5, 0.1215], ["N", 0.0, 0.8333, 0.1215], ["N", 1.0, 0.3333, 0.1215], ["Ga", 0.1667, 0.6667, 0.1622], ["Ga", 0.3333, 1.0, 0.1622], ["Ga", 0.1667, 0.1667, 0.1622], ["Ga", 0.3333, 0.5, 0.1622], ["Ga", 0.5, 0.8333, 0.1622], ["Ga", 0.5, 0.3333, 0.1622], ["Ga", 0.6667, 0.6667, 0.1622], ["Ga", 0.8333, 1.0, 0.1622], ["Ga", 0.6667, 0.1667, 0.1622], ["Ga", 0.8333, 0.5, 0.1622], ["Ga", 0.0, 0.8333, 0.1622], ["Ga", 1.0, 0.3333, 0.1622], ["N", 0.0, 0.5, 0.1755], ["N", 0.1667, 0.8333, 0.1755], ["N", 0.0, 0.0, 0.1755], ["N", 0.1667, 0.3333, 0.1755], ["N", 0.3333, 0.6667, 0.1755], ["N", 0.3333, 0.1667, 0.1755], ["N", 0.5, 0.5, 0.1755], ["N", 0.6667, 0.8333, 0.1755], ["N", 0.5, 0.0, 0.1755], ["N", 0.6667, 0.3333, 0.1755], ["N", 0.8333, 0.6667, 0.1755], ["N", 0.8333, 0.1667, 0.1755], ["Ga", 0.0, 0.5, 0.2163], ["Ga", 0.1667, 0.8333, 0.2163], ["Ga", 0.0, 0.0, 0.2163], ["Ga", 0.1667, 0.3333, 0.2163], ["Ga", 0.3333, 0.6667, 0.2163], ["Ga", 0.3333, 0.1667, 0.2163], ["Ga", 0.5, 0.5, 0.2163], ["Ga", 0.6667, 0.8333, 0.2163], ["Ga", 0.5, 0.0, 0.2163], ["Ga", 0.6667, 0.3333, 0.2163], ["Ga", 0.8333, 0.6667, 0.2163], ["Ga", 0.8333, 0.1667, 0.2163], ["N", 0.1667, 0.6667, 0.2296], ["N", 0.3333, 1.0, 0.2296], ["N", 0.1667, 0.1667, 0.2296], ["N", 0.3333, 0.5, 0.2296], ["N", 0.5, 0.8333, 0.2296], ["N", 0.5, 0.3333, 0.2296], ["N", 0.6667, 0.6667, 0.2296], ["N", 0.8333, 1.0, 0.2296], ["N", 0.6667, 0.1667, 0.2296], ["N", 0.8333, 0.5, 0.2296], ["N", 0.0, 0.8333, 0.2296], ["N", 1.0, 0.3333, 0.2296], ["H", 0.3333, 1.0, 0.2508], ["H", 0.1667, 0.1667, 0.2508], ["H", 0.3333, 0.5, 0.2508], ["H", 0.5, 0.8333, 0.2508], ["H", 0.6667, 0.6667, 0.2508], ["H", 0.6667, 0.1667, 0.2508], ["H", 0.8333, 0.5, 0.2508], ["H", 0.0, 0.8333, 0.2508], ["H", 1.0, 0.3333, 0.2508], ["O", 0.8448, 0.2978, 0.8245], ["O", 0.5355, 0.5868, 0.7032], ["O", 0.8065, 0.1946, 0.9609], ["Sr", 0.4803, 0.6677, 0.8521], ["O", 0.5102, 0.6282, 0.7559], ["O", 0.5848, 0.5861, 0.8053], ["O", 0.0201, 0.0997, 0.8348], ["O", 0.239, 0.9966, 0.6783], ["N", 0.4838, 0.1809, 0.7722], ["Sr", 0.1505, 0.7782, 0.8626], ["N", 0.8909, 0.8099, 0.9281], ["O", 0.0837, 0.5039, 0.9596], ["Si", 0.6468, 0.4876, 0.8214], ["Sr", 0.7251, 0.6524, 0.6639], ["O", 0.5377, 0.3812, 0.917], ["O", 0.1386, 0.8273, 0.6221], ["O", 0.7732, 0.902, 0.6848], ["N", 0.8993, 0.6198, 0.9666], ["Si", 0.9415, 0.5661, 0.7144], ["Sr", 0.4573, 0.2886, 0.8725], ["O", 0.3014, 0.798, 0.7911], ["Si", 0.0936, 0.8892, 0.6914], ["N", 0.7507, 0.9792, 0.9255], ["O", 0.3259, 0.6107, 0.7164], ["O", 0.7146, 0.9312, 0.7793], ["O", 0.8641, 0.7886, 0.7545], ["O", 0.2681, 0.6723, 0.8388], ["Si", 0.0079, 0.8437, 0.6311], ["Si", 0.1706, 0.5374, 0.7304], ["Si", 0.4996, 0.3603, 0.6353], ["O", 0.1339, 0.4091, 0.7493], ["O", 0.8477, 0.0604, 0.7309], ["O", 0.2512, 0.1552, 0.8024], ["O", 0.3255, 0.4845, 0.6658], ["Si", 0.6963, 0.9721, 0.7483], ["Si", 0.007, 0.7554, 0.9459], ["N", 0.0488, 0.5547, 0.8013], ["Si", 0.4113, 0.2506, 0.7905], ["O", 0.8596, 0.7118, 0.6207], ["O", 0.8143, 0.4982, 0.6922], ["Si", 0.2328, 0.6427, 0.8067], ["O", 0.395, 0.6999, 0.9632], ["O", 0.1251, 0.8626, 0.7636], ["Si", 0.8501, 0.0727, 0.6959], ["O", 0.6407, 0.3585, 0.6271], ["Si", 0.447, 0.539, 0.7837], ["Sr", 0.8813, 0.3387, 0.6637], ["O", 0.3763, 0.2347, 0.9608], ["Si", 0.2466, 0.8202, 0.7609], ["O", 0.05, 0.5073, 0.7062], ["Si", 0.049, 0.514, 0.9273], ["O", 0.4985, 0.8152, 0.6675], ["O", 0.9392, 0.7569, 0.8753], ["Sr", 0.328, 0.8513, 0.9342], ["Si", 0.1461, 0.0593, 0.8267], ["O", 0.6539, 0.5178, 0.8536], ["Si", 0.0785, 0.1352, 0.8675], ["O", 0.7337, 0.8024, 0.8836], ["Si", 0.4999, 0.0956, 0.7447], ["Sr", 0.1711, 0.1736, 0.6568], ["N", 0.4947, 0.5189, 0.9596], ["Si", 0.9142, 0.4641, 0.8272], ["O", 0.5266, 0.7207, 0.9176], ["O", 0.0964, 0.2762, 0.8813], ["O", 0.3554, 0.4634, 0.8755], ["Si", 0.6247, 0.9103, 0.6889], ["O", 0.3111, 0.3274, 0.7099], ["O", 0.367, 0.6647, 0.623], ["Si", 0.6857, 0.0819, 0.9412], ["Si", 0.4263, 0.367, 0.9401], ["O", 0.5903, 0.1606, 0.8603], ["Si", 0.5305, 0.0371, 0.8835], ["O", 0.6285, 0.1233, 0.9128], ["O", 0.5139, 0.3264, 0.8177], ["O", 0.1966, 0.3802, 0.6203], ["O", 0.0252, 0.9937, 0.6214], ["O", 0.9489, 0.0171, 0.9653], ["Si", 0.4097, 0.4356, 0.6874], ["N", 0.8041, 0.5166, 0.8068], ["O", 0.1783, 0.5138, 0.9086], ["Sr", 0.1219, 0.2038, 0.7389], ["O", 0.4825, 0.9502, 0.623], ["Si", 0.5043, 0.8234, 0.6333], ["N", 0.8735, 0.5193, 0.7475], ["O", 0.0611, 0.9719, 0.7178], ["N", 0.0308, 0.7444, 0.7124], ["O", 0.0634, 0.6749, 0.921], ["O", 0.9995, 0.1884, 0.6857], ["Sr", 0.6115, 0.4083, 0.7274], ["Si", 0.3442, 0.5054, 0.6322], ["Sr", 0.4803, 0.1071, 0.6682], ["O", 0.37, 0.9343, 0.7421], ["O", 0.6443, 0.8287, 0.6225], ["N", 0.5824, 0.8483, 0.7231], ["O", 0.3321, 0.5699, 0.7978], ["Si", 0.8289, 0.9067, 0.9459], ["O", 0.9014, 0.4041, 0.9149], ["Si", 0.6453, 0.8637, 0.9003], ["O", 0.3965, 0.378, 0.7753], ["Sr", 0.8495, 0.2581, 0.8767], ["Sr", 0.6324, 0.1095, 0.808], ["N", 0.8686, 0.3348, 0.6123], ["Sr", 0.7841, 0.532, 0.9008], ["Si", 0.0061, 0.8335, 0.7394], ["O", 0.1779, 0.666, 0.7483], ["O", 0.6776, 0.7967, 0.9643], ["O", 0.9852, 0.0152, 0.889], ["Si", 0.8944, 0.8456, 0.893], ["O", 0.9822, 0.839, 0.6651], ["N", 0.4996, 0.3738, 0.6703], ["Si", 0.5163, 0.6749, 0.9504], ["O", 0.9467, 0.514, 0.8585], ["O", 0.5453, 0.9982, 0.961], ["Si", 0.2359, 0.4097, 0.8983], ["O", 0.6367, 0.0804, 0.7538], ["Sr", 0.84, 0.8267, 0.8005], ["Si", 0.9189, 0.5454, 0.7797], ["O", 0.2185, 0.1252, 0.8582], ["N", 0.4883, 0.4991, 0.6218], ["O", 0.3663, 0.2078, 0.6243], ["N", 0.7076, 0.0867, 0.685], ["N", 0.5746, 0.9144, 0.876], ["O", 0.3661, 0.9731, 0.8896], ["N", 0.1555, 0.8818, 0.9597], ["Si", 0.4863, 0.6722, 0.7251], ["O", 0.5231, 0.1746, 0.7161], ["O", 0.2799, 0.345, 0.9242], ["O", 0.08, 0.8984, 0.8226]]}, "structure_after_r2scan": {"lattice_angstrom": [[9.567, 5.524, 0.0], [-9.567, 5.524, 0.0], [0.0, 0.0, 48.036]], "sites_fractional": [["Ga", 0.9886, 0.4777, 0.5861], ["Ga", 0.1653, 0.8304, 0.5844], ["Ga", 0.0053, 0.0041, 0.583], ["Ga", 0.1736, 0.3373, 0.5815], ["Ga", 0.3338, 0.6645, 0.5804], ["Ga", 0.344, 0.173, 0.5849], ["Ga", 0.5077, 0.5012, 0.5826], ["Ga", 0.6714, 0.8365, 0.5839], ["Ga", 0.4994, 0.9959, 0.5842], ["Ga", 0.6966, 0.3358, 0.5916], ["Ga", 0.8373, 0.6698, 0.5824], ["Ga", 0.8437, 0.1882, 0.586], ["N", 0.1621, 0.6593, 0.573], ["N", 0.3335, 0.9988, 0.5723], ["N", 0.1746, 0.1692, 0.5714], ["N", 0.3409, 0.5033, 0.5692], ["N", 0.5013, 0.8318, 0.5701], ["N", 0.5101, 0.3351, 0.5714], ["N", 0.6716, 0.6718, 0.5705], ["N", 0.8375, 0.0089, 0.5731], ["N", 0.6631, 0.1615, 0.5719], ["N", 0.837, 0.5045, 0.5711], ["N", 0.0037, 0.8371, 0.5695], ["N", 0.0122, 0.3334, 0.5675], ["Ga", 0.1639, 0.6644, 0.5308], ["Ga", 0.3336, 0.0005, 0.5307], ["Ga", 0.1684, 0.1673, 0.5302], ["Ga", 0.3343, 0.4998, 0.529], ["Ga", 0.5009, 0.8341, 0.5295], ["Ga", 0.5026, 0.3332, 0.5313], ["Ga", 0.6672, 0.6671, 0.5299], ["Ga", 0.8341, 0.0028, 0.5311], ["Ga", 0.6661, 0.1675, 0.5312], ["Ga", 0.8322, 0.4989, 0.5308], ["Ga", 0.0002, 0.8335, 0.5296], ["Ga", 0.0009, 0.3334, 0.5287], ["N", 0.0, 0.5, 0.5167], ["N", 0.1667, 0.8333, 0.5167], ["N", 0.0, 0.0, 0.5167], ["N", 0.1667, 0.3333, 0.5167], ["N", 0.3333, 0.6667, 0.5167], ["N", 0.3333, 0.1667, 0.5167], ["N", 0.5, 0.5, 0.5167], ["N", 0.6667, 0.8333, 0.5167], ["N", 0.5, 0.0, 0.5167], ["N", 0.6667, 0.3333, 0.5167], ["N", 0.8333, 0.6667, 0.5167], ["N", 0.8333, 0.1667, 0.5167], ["Ga", 0.0, 0.5, 0.476], ["Ga", 0.1667, 0.8333, 0.476], ["Ga", 0.0, 0.0, 0.476], ["Ga", 0.1667, 0.3333, 0.476], ["Ga", 0.3333, 0.6667, 0.476], ["Ga", 0.3333, 0.1667, 0.476], ["Ga", 0.5, 0.5, 0.476], ["Ga", 0.6667, 0.8333, 0.476], ["Ga", 0.5, 0.0, 0.476], ["Ga", 0.6667, 0.3333, 0.476], ["Ga", 0.8333, 0.6667, 0.476], ["Ga", 0.8333, 0.1667, 0.476], ["N", 0.1667, 0.6667, 0.4626], ["N", 0.3333, 1.0, 0.4626], ["N", 0.1667, 0.1667, 0.4626], ["N", 0.3333, 0.5, 0.4626], ["N", 0.5, 0.8333, 0.4626], ["N", 0.5, 0.3333, 0.4626], ["N", 0.6667, 0.6667, 0.4626], ["N", 0.8333, 1.0, 0.4626], ["N", 0.6667, 0.1667, 0.4626], ["N", 0.8333, 0.5, 0.4626], ["N", 0.0, 0.8333, 0.4626], ["N", 1.0, 0.3333, 0.4626], ["Ga", 0.1667, 0.6667, 0.4219], ["Ga", 0.3333, 1.0, 0.4219], ["Ga", 0.1667, 0.1667, 0.4219], ["Ga", 0.3333, 0.5, 0.4219], ["Ga", 0.5, 0.8333, 0.4219], ["Ga", 0.5, 0.3333, 0.4219], ["Ga", 0.6667, 0.6667, 0.4219], ["Ga", 0.8333, 1.0, 0.4219], ["Ga", 0.6667, 0.1667, 0.4219], ["Ga", 0.8333, 0.5, 0.4219], ["Ga", 0.0, 0.8333, 0.4219], ["Ga", 1.0, 0.3333, 0.4219], ["N", 0.0, 0.5, 0.4086], ["N", 0.1667, 0.8333, 0.4086], ["N", 0.0, 0.0, 0.4086], ["N", 0.1667, 0.3333, 0.4086], ["N", 0.3333, 0.6667, 0.4086], ["N", 0.3333, 0.1667, 0.4086], ["N", 0.5, 0.5, 0.4086], ["N", 0.6667, 0.8333, 0.4086], ["N", 0.5, 0.0, 0.4086], ["N", 0.6667, 0.3333, 0.4086], ["N", 0.8333, 0.6667, 0.4086], ["N", 0.8333, 0.1667, 0.4086], ["Ga", 0.0, 0.5, 0.3678], ["Ga", 0.1667, 0.8333, 0.3678], ["Ga", 0.0, 0.0, 0.3678], ["Ga", 0.1667, 0.3333, 0.3678], ["Ga", 0.3333, 0.6667, 0.3678], ["Ga", 0.3333, 0.1667, 0.3678], ["Ga", 0.5, 0.5, 0.3678], ["Ga", 0.6667, 0.8333, 0.3678], ["Ga", 0.5, 0.0, 0.3678], ["Ga", 0.6667, 0.3333, 0.3678], ["Ga", 0.8333, 0.6667, 0.3678], ["Ga", 0.8333, 0.1667, 0.3678], ["N", 0.1667, 0.6667, 0.3545], ["N", 0.3333, 1.0, 0.3545], ["N", 0.1667, 0.1667, 0.3545], ["N", 0.3333, 0.5, 0.3545], ["N", 0.5, 0.8333, 0.3545], ["N", 0.5, 0.3333, 0.3545], ["N", 0.6667, 0.6667, 0.3545], ["N", 0.8333, 1.0, 0.3545], ["N", 0.6667, 0.1667, 0.3545], ["N", 0.8333, 0.5, 0.3545], ["N", 0.0, 0.8333, 0.3545], ["N", 1.0, 0.3333, 0.3545], ["H", 0.3333, 1.0, 0.3333], ["H", 0.1667, 0.1667, 0.3333], ["H", 0.3333, 0.5, 0.3333], ["H", 0.5, 0.8333, 0.3333], ["H", 0.6667, 0.6667, 0.3333], ["H", 0.6667, 0.1667, 0.3333], ["H", 0.8333, 0.5, 0.3333], ["H", 0.0, 0.8333, 0.3333], ["H", 1.0, 0.3333, 0.3333], ["Ga", 0.9926, 0.5233, 0.9909], ["Ga", 0.162, 0.8426, 0.9967], ["Ga", 0.9927, 0.9979, 0.0008], ["Ga", 0.1602, 0.3349, 0.0048], ["Ga", 0.3293, 0.6659, 0.0003], ["Ga", 0.3342, 0.1696, 0.9972], ["Ga", 0.4988, 0.498, 0.9992], ["Ga", 0.666, 0.8292, 0.0039], ["Ga", 0.503, 0.9981, 0.9991], ["Ga", 0.666, 0.3337, 0.0072], ["Ga", 0.8346, 0.659, 0.9997], ["Ga", 0.831, 0.1698, 0.9981], ["N", 0.1644, 0.6722, 0.011], ["N", 0.3372, 0.0049, 0.0112], ["N", 0.165, 0.1667, 0.0119], ["N", 0.331, 0.4992, 0.0135], ["N", 0.4989, 0.8318, 0.0141], ["N", 0.4977, 0.3338, 0.0137], ["N", 0.6666, 0.661, 0.0139], ["N", 0.827, 0.0027, 0.0141], ["N", 0.6637, 0.1647, 0.0135], ["N", 0.8322, 0.4938, 0.0158], ["N", 0.9953, 0.835, 0.0141], ["N", 0.9942, 0.336, 0.0115], ["Ga", 0.1644, 0.6667, 0.0521], ["Ga", 0.3332, 0.9998, 0.0526], ["Ga", 0.1666, 0.1657, 0.0538], ["Ga", 0.3338, 0.5011, 0.0544], ["Ga", 0.4993, 0.8333, 0.0544], ["Ga", 0.4984, 0.3335, 0.0545], ["Ga", 0.6677, 0.6651, 0.0542], ["Ga", 0.833, 0.0013, 0.0543], ["Ga", 0.6664, 0.1646, 0.0545], ["Ga", 0.8357, 0.5008, 0.0551], ["Ga", 0.9998, 0.8332, 0.0539], ["Ga", 0.997, 0.3347, 0.0528], ["N", 0.0, 0.5, 0.0674], ["N", 0.1667, 0.8333, 0.0674], ["N", 0.0, 0.0, 0.0674], ["N", 0.1667, 0.3333, 0.0674], ["N", 0.3333, 0.6667, 0.0674], ["N", 0.3333, 0.1667, 0.0674], ["N", 0.5, 0.5, 0.0674], ["N", 0.6667, 0.8333, 0.0674], ["N", 0.5, 0.0, 0.0674], ["N", 0.6667, 0.3333, 0.0674], ["N", 0.8333, 0.6667, 0.0674], ["N", 0.8333, 0.1667, 0.0674], ["Ga", 0.0, 0.5, 0.1081], ["Ga", 0.1667, 0.8333, 0.1081], ["Ga", 0.0, 0.0, 0.1081], ["Ga", 0.1667, 0.3333, 0.1081], ["Ga", 0.3333, 0.6667, 0.1081], ["Ga", 0.3333, 0.1667, 0.1081], ["Ga", 0.5, 0.5, 0.1081], ["Ga", 0.6667, 0.8333, 0.1081], ["Ga", 0.5, 0.0, 0.1081], ["Ga", 0.6667, 0.3333, 0.1081], ["Ga", 0.8333, 0.6667, 0.1081], ["Ga", 0.8333, 0.1667, 0.1081], ["N", 0.1667, 0.6667, 0.1215], ["N", 0.3333, 1.0, 0.1215], ["N", 0.1667, 0.1667, 0.1215], ["N", 0.3333, 0.5, 0.1215], ["N", 0.5, 0.8333, 0.1215], ["N", 0.5, 0.3333, 0.1215], ["N", 0.6667, 0.6667, 0.1215], ["N", 0.8333, 1.0, 0.1215], ["N", 0.6667, 0.1667, 0.1215], ["N", 0.8333, 0.5, 0.1215], ["N", 0.0, 0.8333, 0.1215], ["N", 1.0, 0.3333, 0.1215], ["Ga", 0.1667, 0.6667, 0.1622], ["Ga", 0.3333, 1.0, 0.1622], ["Ga", 0.1667, 0.1667, 0.1622], ["Ga", 0.3333, 0.5, 0.1622], ["Ga", 0.5, 0.8333, 0.1622], ["Ga", 0.5, 0.3333, 0.1622], ["Ga", 0.6667, 0.6667, 0.1622], ["Ga", 0.8333, 1.0, 0.1622], ["Ga", 0.6667, 0.1667, 0.1622], ["Ga", 0.8333, 0.5, 0.1622], ["Ga", 0.0, 0.8333, 0.1622], ["Ga", 1.0, 0.3333, 0.1622], ["N", 0.0, 0.5, 0.1755], ["N", 0.1667, 0.8333, 0.1755], ["N", 0.0, 0.0, 0.1755], ["N", 0.1667, 0.3333, 0.1755], ["N", 0.3333, 0.6667, 0.1755], ["N", 0.3333, 0.1667, 0.1755], ["N", 0.5, 0.5, 0.1755], ["N", 0.6667, 0.8333, 0.1755], ["N", 0.5, 0.0, 0.1755], ["N", 0.6667, 0.3333, 0.1755], ["N", 0.8333, 0.6667, 0.1755], ["N", 0.8333, 0.1667, 0.1755], ["Ga", 0.0, 0.5, 0.2163], ["Ga", 0.1667, 0.8333, 0.2163], ["Ga", 0.0, 0.0, 0.2163], ["Ga", 0.1667, 0.3333, 0.2163], ["Ga", 0.3333, 0.6667, 0.2163], ["Ga", 0.3333, 0.1667, 0.2163], ["Ga", 0.5, 0.5, 0.2163], ["Ga", 0.6667, 0.8333, 0.2163], ["Ga", 0.5, 0.0, 0.2163], ["Ga", 0.6667, 0.3333, 0.2163], ["Ga", 0.8333, 0.6667, 0.2163], ["Ga", 0.8333, 0.1667, 0.2163], ["N", 0.1667, 0.6667, 0.2296], ["N", 0.3333, 1.0, 0.2296], ["N", 0.1667, 0.1667, 0.2296], ["N", 0.3333, 0.5, 0.2296], ["N", 0.5, 0.8333, 0.2296], ["N", 0.5, 0.3333, 0.2296], ["N", 0.6667, 0.6667, 0.2296], ["N", 0.8333, 1.0, 0.2296], ["N", 0.6667, 0.1667, 0.2296], ["N", 0.8333, 0.5, 0.2296], ["N", 0.0, 0.8333, 0.2296], ["N", 1.0, 0.3333, 0.2296], ["H", 0.3333, 1.0, 0.2508], ["H", 0.1667, 0.1667, 0.2508], ["H", 0.3333, 0.5, 0.2508], ["H", 0.5, 0.8333, 0.2508], ["H", 0.6667, 0.6667, 0.2508], ["H", 0.6667, 0.1667, 0.2508], ["H", 0.8333, 0.5, 0.2508], ["H", 0.0, 0.8333, 0.2508], ["H", 1.0, 0.3333, 0.2508], ["O", 0.8318, 0.2803, 0.8243], ["O", 0.5254, 0.5817, 0.7031], ["O", 0.7984, 0.1785, 0.9604], ["Sr", 0.4591, 0.6443, 0.8523], ["O", 0.4964, 0.6159, 0.756], ["O", 0.5661, 0.5688, 0.8057], ["O", 0.0044, 0.0857, 0.8344], ["O", 0.2275, 0.9869, 0.6794], ["N", 0.4681, 0.1669, 0.7719], ["Sr", 0.1355, 0.7589, 0.8628], ["N", 0.881, 0.7945, 0.9276], ["O", 0.0742, 0.4915, 0.9593], ["Si", 0.6274, 0.4689, 0.8216], ["Sr", 0.7177, 0.6473, 0.664], ["O", 0.5229, 0.3653, 0.9167], ["O", 0.1341, 0.8226, 0.6225], ["O", 0.7696, 0.897, 0.6857], ["N", 0.892, 0.6089, 0.9669], ["Si", 0.9253, 0.558, 0.7149], ["Sr", 0.4422, 0.2663, 0.8728], ["O", 0.2841, 0.7814, 0.7927], ["Si", 0.0812, 0.881, 0.6925], ["N", 0.7399, 0.9635, 0.9249], ["O", 0.3132, 0.6046, 0.717], ["O", 0.6981, 0.9192, 0.7802], ["O", 0.8606, 0.7894, 0.7572], ["O", 0.2451, 0.6449, 0.8394], ["Si", 0.0029, 0.8386, 0.6315], ["Si", 0.1562, 0.5296, 0.7306], ["Si", 0.4929, 0.353, 0.6358], ["O", 0.1172, 0.3995, 0.7491], ["O", 0.8389, 0.0529, 0.7322], ["O", 0.232, 0.1392, 0.8012], ["O", 0.317, 0.4774, 0.6658], ["Si", 0.686, 0.9627, 0.7489], ["Si", 0.9986, 0.7419, 0.9456], ["N", 0.0293, 0.5395, 0.8013], ["Si", 0.3937, 0.2353, 0.7901], ["O", 0.8555, 0.7058, 0.6209], ["O", 0.8005, 0.4907, 0.6921], ["Si", 0.2126, 0.6229, 0.8071], ["O", 0.3891, 0.6898, 0.9633], ["O", 0.1214, 0.8597, 0.7641], ["Si", 0.844, 0.0678, 0.6971], ["O", 0.6344, 0.3522, 0.6274], ["Si", 0.431, 0.5249, 0.7835], ["Sr", 0.8707, 0.3335, 0.6644], ["O", 0.3667, 0.222, 0.961], ["Si", 0.2355, 0.8083, 0.7622], ["O", 0.0367, 0.5026, 0.7065], ["Si", 0.0366, 0.4989, 0.9272], ["O", 0.4954, 0.8091, 0.6675], ["O", 0.9236, 0.7365, 0.8748], ["Sr", 0.3198, 0.8366, 0.9335], ["Si", 0.1296, 0.0443, 0.8259], ["O", 0.6351, 0.4982, 0.8538], ["Si", 0.064, 0.1189, 0.8671], ["O", 0.721, 0.7848, 0.8831], ["Si", 0.4874, 0.0808, 0.7451], ["Sr", 0.1633, 0.1676, 0.6574], ["N", 0.4873, 0.5066, 0.9597], ["Si", 0.8959, 0.4457, 0.8272], ["O", 0.5171, 0.7033, 0.9176], ["O", 0.0802, 0.2568, 0.8821], ["O", 0.3375, 0.4391, 0.8754], ["Si", 0.6203, 0.9033, 0.6894], ["O", 0.3072, 0.3252, 0.7111], ["O", 0.3635, 0.6595, 0.6231], ["Si", 0.6761, 0.0667, 0.9408], ["Si", 0.4147, 0.3538, 0.9403], ["O", 0.5793, 0.1422, 0.8598], ["Si", 0.5178, 0.0186, 0.883], ["O", 0.6168, 0.1052, 0.9122], ["O", 0.4921, 0.3091, 0.8178], ["O", 0.1928, 0.3749, 0.6201], ["O", 0.0208, 0.9886, 0.6217], ["O", 0.9407, 0.0014, 0.9647], ["Si", 0.4014, 0.43, 0.6877], ["N", 0.7827, 0.4947, 0.8069], ["O", 0.1642, 0.4971, 0.9081], ["Sr", 0.1151, 0.1983, 0.74], ["O", 0.4785, 0.9444, 0.623], ["Si", 0.5009, 0.818, 0.6333], ["N", 0.8533, 0.5065, 0.7474], ["O", 0.0536, 0.9671, 0.7189], ["N", 0.0132, 0.7363, 0.7136], ["O", 0.0514, 0.659, 0.9206], ["O", 0.9946, 0.1832, 0.6873], ["Sr", 0.5922, 0.3901, 0.7265], ["Si", 0.3393, 0.4995, 0.6323], ["Sr", 0.4673, 0.0921, 0.6683], ["O", 0.3638, 0.9166, 0.7437], ["O", 0.6411, 0.8246, 0.6225], ["N", 0.5742, 0.8397, 0.7235], ["O", 0.3151, 0.5541, 0.7975], ["Si", 0.8205, 0.8924, 0.9453], ["O", 0.888, 0.3879, 0.9153], ["Si", 0.6331, 0.846, 0.9], ["O", 0.3806, 0.3638, 0.7749], ["Sr", 0.8375, 0.2435, 0.8764], ["Sr", 0.6203, 0.0961, 0.8076], ["N", 0.8646, 0.3324, 0.6125], ["Sr", 0.7695, 0.5147, 0.901], ["Si", 0.9988, 0.8299, 0.741], ["O", 0.1607, 0.6547, 0.7492], ["O", 0.6698, 0.7849, 0.9642], ["O", 0.9713, 0.9959, 0.8878], ["Si", 0.8811, 0.8269, 0.8925], ["O", 0.9742, 0.8322, 0.6654], ["N", 0.4884, 0.3642, 0.6707], ["Si", 0.5085, 0.6622, 0.9505], ["O", 0.9266, 0.4939, 0.8586], ["O", 0.5357, 0.9875, 0.9607], ["Si", 0.2206, 0.3909, 0.8987], ["O", 0.6285, 0.0732, 0.7539], ["Sr", 0.8208, 0.814, 0.8029], ["Si", 0.8979, 0.5263, 0.7797], ["O", 0.2041, 0.1106, 0.8572], ["N", 0.4837, 0.4937, 0.6223], ["O", 0.3602, 0.2012, 0.6244], ["N", 0.7018, 0.0796, 0.6856], ["N", 0.5572, 0.8922, 0.8759], ["O", 0.3535, 0.9583, 0.8888], ["N", 0.1493, 0.8671, 0.9589], ["Si", 0.4741, 0.664, 0.7254], ["O", 0.5065, 0.156, 0.716], ["O", 0.2668, 0.332, 0.9252], ["O", 0.0618, 0.8828, 0.8225]]}, "definitions": "The barrier for holes is the channel's valence edge less the insulator's, and that for electrons is the insulator's conduction edge less the channel's. By our own rule, the glass's valence edge passes over one filled level for every 20 anions, which in oxides usually puts it 0.2 to 0.7 eV under the highest, and with nitrogen can put it further. Its conduction edge passes over up to as many empty levels that are spread over fewer than ten atoms.", "run_times": ["r²SCAN and HSE06 on the channel's crystal (4 atoms): 11 s on 16 vCPUs (Intel Xeon).", "melt, quench and vibrations of the glass with PET-MAD, 6 runs (117 atoms): 1,943 to 2,346 s each on 4 vCPUs (AMD EPYC).", "r²SCAN relaxation of the glass in the DFT code, 6 runs (117 atoms): 270 to 652 s each on 16 vCPUs (AMD EPYC, Intel Xeon).", "levels of the glass in the DFT code, once with HSE06 and twice with dielectric-dependent PBE0, 6 runs (117 atoms): 281 to 407 s each on 16 vCPUs (Intel Xeon).", "melt and quench of the insulator on the channel with PET-MAD, 10 runs (296 atoms): 750 to 1,705 s each on 16 vCPUs (AMD EPYC, Intel Xeon).", "r²SCAN relaxation of the stack in the DFT code, 10 runs (386 atoms): 484 to 1,129 s each on 16 vCPUs (Intel Xeon)."]}